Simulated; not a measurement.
{"formula": "Eu3IrO7", "space_group": "Cmcm", "property": "band gap", "method": {"name": "HSE06, without phonons or spin–orbit coupling", "program": "dft", "known_error": "In our one test on a magnet of a 4d or 5d metal HSE06's gap was about 2 eV wider than the measured one, and in 44 magnetic insulators of 3d metals it missed by 0.7 eV on average."}, "notes": ["The least direct gap is taken within one spin.", "HSE06's band edges were sought on its k-mesh, at points where the ground state's bands lie at or near their edges, and where its own levels pointed to a narrower gap. So a place that symmetry doesn't fix is usually taken from those bands, and is only rough.", "HSE06 with spin–orbit coupling isn't set up here for magnets.", "Spin–orbit coupling, which is left out, splits a partly filled f shell, and may change this gap markedly.", "Coordinates of k are in the reciprocal axes of the conventional cell.", "The remaining notes are on the crystal's structure and ground state.", "r²SCAN can make the volume of a compound of divalent Eu 5% too small. It also binds trivalent Eu too weakly, by about 0.6 eV for each Eu atom beyond its usual error, in our test against measurement.", "The magnetic orders were compared without spin–orbit coupling, which is strong on Ir, and can change which is lowest.", "r²SCAN can give a metal moments that are too large, or that the real one lacks, and can choose the wrong order."], "caution": "Some of these results are doubtful; see the notes after them.", "values": {"band_gap_eV": 0.92, "gap_type": "indirect", "valence_top_at": "zone-boundary point k = (1, 0, 0)", "conduction_bottom_at": "Γ", "least_direct_gap_eV": 1.18, "least_direct_gap_at": "near k = (0, 0.5, 0)", "band_gap_with_spin_orbit_eV": null}, "structure": {"cell": {"a": 10.791, "b": 7.303, "c": 7.442}, "sites": [["Eu", "4a", 0, 0, 0], ["Eu", "8g", 0.2259, 0.3013, 0.25], ["Ir", "4b", 0, 0.5, 0], ["O", "4c", 0, 0.4064, 0.25], ["O", "8g", 0.1316, 0.0276, 0.25], ["O", "16h", 0.1263, 0.3146, 0.5414]], "relaxed_in": "r²SCAN", "starting_structure": "a calculated one from the Materials Project"}, "ground_state": {"method": "r²SCAN", "program": "dft", "energy_above_hull_meV_per_atom": 0, "band_gap_eV": 0.0, "band_gap_with_spin_orbit_eV": 0.0, "magnetic_order": "ferrimagnetic"}, "notes_on_the_results": {"notes": ["Both edges belong to the majority spin.", "HSE06 can hold up moments and open a false gap in a compound of a 4d or 5d metal that is really a metal, as many ruthenates and molybdates are.", "The structure was relaxed as a metal's, since r²SCAN leaves it no gap.", "The remaining notes are on the crystal's structure and ground state.", "Its Eu has a moment of about 6 μB, which marks it as trivalent, or nearly so. The real trivalent ion has no moment in its ground state, since its orbital moment, which is left out here, cancels its spin. r²SCAN also puts its one empty majority-spin 4f level at or just above the Fermi level, which closes any real gap or makes it far too narrow.", "r²SCAN puts europium's filled 4f states too high, which often closes a gap, and then makes its magnetic order unreliable. In that functional the crystal's electrons nearly fill whole bands, so the real one may well be a semiconductor."]}, "run_times": {"this_property": ["HSE06 single point with band energies, 2 runs (22 atoms, 48 k-points, bands at 8 k-points, spin-polarised): 2.1 to 2.7 min each on 16 vCPUs.", "PBEsol+U single point, 6 runs (22 atoms, 8 k-points, spin-polarised): 13 to 16 s each on 4 vCPUs (AMD EPYC), summing to 88 s.", "PBEsol+U search for the lowest filling of the orbitals (22 atoms, 8 k-points, spin-polarised, light settings): 9.5 min on 4 vCPUs (AMD EPYC).", "Together these used 2.0 vCPU-hours."]}}